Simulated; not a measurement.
{"formula": "Ca2Ta2O7", "space_group": "Fd-3m", "property": "dielectric response", "method": {"name": "r²SCAN perturbation theory, at 0 K", "program": "dft", "known_error": "In our tests against measurements, in r²SCAN, electronic permittivities under 5, in transition metals' compounds, were typically 10% off (4 crystals), and static ones over 40 were from 6 to 130% too high, the largest worst (8, mostly measured at room temperature)."}, "notes": ["The indices and the reflectance, at normal incidence, hold well below the gap and above the vibrations, and the polarisability is by Clausius and Mossotti's relation.", "Tensors have x along a and y in the plane of a and b, and a Born tensor is that of the atom at its site's listed position, with a row for each direction of the field. An element's sites are numbered in the structure's order.", "The listed frequencies are harmonic, at Γ and transverse, with each degenerate set given once. Stability away from Γ wasn't calculated.", "The values leave out spin–orbit coupling.", "The remaining notes are on the crystal's structure and ground state.", "A real form can lie above another if it is made at high pressure or temperature. DFT can also misrank two forms, as r²SCAN puts rutile above anatase, and hcp Co above bcc.", "The gap in r²SCAN is typically 20 to 30% too narrow, by our tests."], "values": {"static_permittivity": 61.6, "electronic_permittivity": 4.48, "ionic_permittivity": 57.1, "refractive_index": 2.12, "principal_refractive_indices": [2.118, 2.118, 2.118], "birefringence": 0.0, "reflectance_below_the_gap": 0.129, "electronic_polarisability_Å3_per_formula_unit": 18.2, "static_permittivity_tensor": [[61.6, 0, 0], [0, 61.6, 0], [0, 0, 61.6]], "electronic_permittivity_tensor": [[4.48, 0, 0], [0, 4.48, 0], [0, 0, 4.48]], "born_charges_e": [{"site": "Ca", "mean": 2.44, "tensor": [[2.44, 0.14, 0.14], [0.14, 2.44, 0.14], [0.14, 0.14, 2.44]]}, {"site": "Ta", "mean": 7.64, "tensor": [[7.64, 0.64, 0.64], [0.64, 7.64, 0.64], [0.64, 0.64, 7.64]]}, {"site": "O1", "mean": -2.37}, {"site": "O2", "mean": -2.97, "tensor": [[-1.92, 0, 0], [0, -3.49, -2.09], [0, -2.09, -3.49]]}], "infrared_active_frequencies_cm-1": [89, 140, 189, 275, 333, 374, 546], "permittivity_that_each_adds": [18.1, 29.7, 0.05, 0.74, 6.33, 0.54, 1.61], "other_optical_frequencies_cm-1": [53, 104, 122, 154, 243, 244, 272, 314, 339, 354, 389, 412, 427, 482, 518, 594, 665, 911], "highest_polar_longitudinal_frequency_cm-1": 779}, "measured": ["Measured on Ca2Ta2O7 (monoclinic weberite polytype): static permittivity 22.6 (ceramic, microwave frequency, corrected for porosity)."], "structure": {"origin_choice": 2, "cell": {"a": 10.432}, "sites": [["Ca", "16c", 0, 0, 0], ["Ta", "16d", 0.5, 0.5, 0.5], ["O", "8a", 0.125, 0.125, 0.125], ["O", "48f", 0.4326, 0.125, 0.125]], "relaxed_in": "r²SCAN", "starting_structure": "a measured one from the Crystallography Open Database"}, "ground_state": {"method": "r²SCAN", "program": "dft", "energy_above_hull_meV_per_atom": 15, "magnetic_order": "none"}, "notes_on_the_results": {"notes": ["Of the 57.1 that the ions add to the mean permittivity, 29.7 comes from the vibration at 140 cm⁻¹ (kinetic energy 50% Ca and 41% O), 18.1 from that at 89 cm⁻¹ (49% Ta, 35% Ca and 16% O) and 6.33 from that at 333 cm⁻¹ (49% O, 25% Ca and 25% Ta). The polar vibrations' mean frequency, weighted by what each adds and taken over inverse squares, is 121 cm⁻¹.", "The lowest optical vibration's kinetic energy is 95% Ta, and the highest one's 100% O.", "The structure's symmetry forbids piezoelectricity.", "The remaining notes are on the crystal's structure and ground state.", "The crystal lies 15 meV per atom above another structure of this formula, one built by analogy with a form of Ca₂Nb₂O₇, in space group P2_1."]}, "run_times": {"this_property": ["r²SCAN DFPT Γ-point phonons, permittivity and Born charges with their ground state (22 atoms, 4×4×4 k-mesh, 4×4×4 k-mesh for the field's response in a reduced basis): 8.7 min on 16 vCPUs (Intel Xeon)."]}}